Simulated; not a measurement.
{"formula": "Bi2WO6", "space_group": "Pca2_1", "property": "the gap in a hybrid whose exact exchange follows the crystal's screening at every distance", "method": {"name": "a range-separated dielectric-dependent hybrid, starting from the crystal as relaxed in r²SCAN", "program": "dft", "run_in": "DD-RSH-CAM with spin–orbit coupling", "in_general": "DD-RSH-CAM (Chen et al., 2018, Phys. Rev. Materials 2, 073803) has full exact exchange at short range, and at long range a share 1/ε∞, by r²SCAN. Elements beyond Ni bring spin–orbit coupling, except beside some lanthanides. Zero-point motion is omitted. On 37 semiconductors without O or Cu, at measured cells, its mean error was 0.16 eV, and plain HSE06's 0.22. Many oxides' gaps are 0.5 to 1 eV too wide. The DFT code gives the permittivity, the screening and the levels. Our own scripts fit the range, and find the band edges, taking levels between the k-mesh's points from a like hybrid of shorter range.", "caveats": ["Where a band edge is made of d levels whose shell isn't full, DD-RSH-CAM's gap can be far too wide: by 1 to 3 eV in the monoxides from MnO to NiO (Liu et al., 2020, J. Phys.: Condens. Matter 32, 015502). In our tests it is 0.7 eV too wide in TiO₂, whose shell is empty, and in LiCoO₂, whose cobalt has no moment, it is 6.5 eV where HSE06 gives 4.2."]}, "notes": ["The DFT code calculated the crystal as relaxed in r²SCAN, with no atom moved, and made its orbitals self-consistent in the dielectric-dependent hybrid DD-RSH-CAM. Here its share of exact exchange falls from 100% at short range to 17.6% at long range, and the rest is PBE's. The share is half way down when two electrons are 0.35 Å apart.", "Where a band edge is made of d levels whose shell isn't full, DD-RSH-CAM's gap can be far too wide: by 1 to 3 eV in the monoxides from MnO to NiO (Liu et al., 2020, J. Phys.: Condens. Matter 32, 015502). In our tests it is 0.7 eV too wide in TiO₂, whose shell is empty, and in LiCoO₂, whose cobalt has no moment, it is 6.5 eV where HSE06 gives 4.2."], "structure": {"cell": {"a": 5.48, "b": 16.569, "c": 5.5}, "sites": [["Bi", "4a", 0.0228, 0.0768, 0], ["Bi", "4a", 0.0242, 0.5768, 0.4917], ["W", "4a", -0.0042, 0.7503, 0.0297], ["O", "4a", 0.0701, 0.1422, 0.6092], ["O", "4a", 0.0755, 0.643, 0.0977], ["O", "4a", 0.2149, 0.7694, 0.7952], ["O", "4a", 0.2283, 0.2688, 0.8498], ["O", "4a", 0.2356, 1.0003, 0.2863], ["O", "4a", 0.2352, 0.5005, 0.7766]], "relaxed_in": "r²SCAN", "starting_structure": "a measured one from the Crystallography Open Database"}, "values": {"band_gap_by_DD-RSH-CAM_in_eV": 3.89, "excess_of_the_least_direct_gap_over_the_band_gap_by_DD-RSH-CAM_in_eV": 0.02, "electronic_permittivity_by_r²SCAN": 5.68, "inverse_range_of_the_screening_in_Å⁻¹": 1.35}, "notes_on_the_results": {"notes": ["The share at long range is the inverse of the electronic permittivity, which by perturbation theory in r²SCAN is 5.68, the mean of the principal values 5.55, 5.73 and 5.77.", "The inverse range, μ = 1.35 Å⁻¹, is fitted to the screening, as calculated at 2104 wavevectors in the random-phase approximation on r²SCAN's bands.", "Band gap in DD-RSH-CAM, with spin–orbit coupling: 3.89 eV, indirect, from a point near k = (0.33, 0, 0.33) to a point near k = (0.15, 0, 0). The least direct gap is 3.91 eV, at a point near k = (0.15, 0, 0). Without the coupling the band gap is 3.95 eV. The change that the coupling makes was found on a coarser k-mesh. Here k is in the reciprocal axes of the conventional cell."]}, "run_times": {"this_calculation": ["r²SCAN DFPT permittivity and Born charges with their ground state (36 atoms, 32 k-points, further k-points of its own for the field's response): 5 s on one H100 GPU.", "RPA@r²SCAN dielectric matrix at one q-point with its ground state (36 atoms, 2 k-points, 2,083 empty bands, 150 eV screening cutoff): 2.1 min on 16 vCPUs (AMD EPYC).", "DD-RSH-CAM single point, 2 runs (36 atoms): 2.1 min (9 k-points) and 3.0 min (18 k-points) on 16 vCPUs.", "DD-RSH-CAM's screened stand-in single point with band energies, 2 runs (36 atoms): 4.7 min (9 k-points, bands at 8 k-points) and 9.2 min (18 k-points, bands at 7 k-points) on 16 vCPUs (AMD EPYC).", "r²SCAN+SOC single point with band energies (36 atoms, 12 k-points, with a search for the band edges over many further k-points): 33 s on 16 vCPUs (AMD EPYC).", "DD-RSH-CAM+SOC single point (36 atoms, 9 k-points): 7.6 min on 32 vCPUs (AMD EPYC).", "DD-RSH-CAM's screened stand-in+SOC single point with band energies (36 atoms, 9 k-points, bands at 3 k-points): 23 min on 8 vCPUs (AMD EPYC).", "Together these used 13 vCPU-hours and 5 s of an H100."]}}